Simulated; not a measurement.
{"material": "Ni₃Sb on AlN(0001)", "family": "contacts to nitride semiconductors", "design": {"semiconductor": "AlN", "face": "(0001)", "contact": "Ni3Sb"}, "name": "Ni₃Sb on AlN(0001)", "semiconductor": "AlN", "semiconductor_face": "(0001)", "contact": "Ni3Sb", "contact_structure": "relaxed from COD 1537947", "contact_space_group": "Pmmn", "spin": "none, so any magnetic order is left out", "terminating_element": null, "segregated_element": null, "method": "Periodic cells of alternating semiconductor and contact, each with two interfaces and its own orientation of the contact, which takes the strain. The learned potential PET-MAD chose each cell's endings and arrangement. Our DFT code then relaxed all but the semiconductor's middle in r²SCAN (PAW, 480 eV). A barrier joins r²SCAN's Fermi level to the bulk's HSE06 band edges through the electrostatic potential in that middle, with spin–orbit coupling in the valence edge. It is the named face's, and the interface energy is the mean of that face's and the opposite one's. The interface energy is against the bulk semiconductor and the strained contact, whose strain energy is the learned potential's, at the chemical potentials given, which are in the middle of any range that is left free, and against the pure element for any added atoms. That with no reservoir has each cell at the potentials that favour it least, of those that the two crystals allow. A relaxation has settled once its forces are under 0.12 eV/Å and the next step promises under 0.03 eV, or once they are under 0.35 eV/Å and two steps have gained under 0.03 eV.", "check_against_measurements": {"summary": "This method failed its comparison with measurements on such contacts. Against published electron barriers of 13 contacts on GaN and AlN, it was 1.16 eV off (root mean square), though studies of n-type and p-type layers differ by more than that among themselves. Within one study, the difference between two contacts was 1.00 eV off, which is worse than the 0.42 eV of predicting none. AlGaN₂, BN, most compounds and interface energies are unchecked. That comparison came before the search was made to favour stoichiometric faces, and a rerun of most of its cases was still worse than predicting none. The calculated gaps of GaN and AlN are 3.15 and 5.61 eV, against a measured 3.43 (Liu et al., MRS Proceedings) and 6.02 (Physical Review B 82, 075208, 2010). So these values are this method's, and aren't known to be a real contact's.", "properties": {}}, "notes": ["on this polar face the barrier is rough, as the potential's slope in the semiconductor's middle is followed in a straight line to the face", "every interface is clean and at 0 K; the search lets the outer 3 to 4 Å of each crystal mix, which for a reactive metal can take up most or all of the contact, as that may be only 11 Å thick", "the search is short and can miss the lowest arrangement, and the barriers have no image lowering or band bending", "the k-mesh is shifted to leave out the zone's centre, so states at a band's very edge aren't sampled; a negative barrier means that the Fermi level lies in the band, and its size is rough", "VASP supplied the band edges' small steps from the k-mesh to the true extrema, and the spin–orbit shift", "in choosing the cells, any more or less N than a stoichiometric face has was priced at whichever end of the semiconductor's range of chemical potentials favours it least", "the search could add or remove outer atoms, so the element that meets the contact needn't be the one that usually ends this face"], "electron_barrier_eV": 2.4, "hole_barrier_eV": 3.21, "hse06_band_gap_eV": 5.61, "interface_energy_J_per_m2": 1.93, "interface_energy_with_no_reservoir_J_per_m2": 1.98, "values_are": "means over the cells", "cells_without_a_result": 0, "barrier_standard_error_eV": 0.15, "barrier_standard_error_is": "from these cells' scatter", "chemical_potentials_against_the_elements_eV": {"Al": -1.63, "N": -1.63, "Ni": -0.07, "Sb": -0.2}, "cells": [{"contact_face": "(011)", "contact_strains_percent": [2.9, -3.2], "area_angstrom2": 58.5, "formula": "Al63N63Ni40Sb16", "electron_barrier_eV": 2.23, "hole_barrier_eV": 3.38, "interface_energy_J_per_m2": 1.82, "rough_electron_barrier_at_the_opposite_face_eV": 3.3, "k_mesh": [4, 4, 1], "largest_force_eV_per_angstrom": 0.042, "relaxation_settled": true, "thickest_mixed_layer_angstrom": 0.0, "contact_atoms": 56, "contact_atoms_over_3.6_angstrom_from_the_semiconductors": 40, "structure_from_the_learned_potential": {"lattice_angstrom": [[-1.553, 8.069, 0.0], [-6.212, -5.38, 0.0], [-0.532, -2.491, 35.702]], "species": ["Ni", "Ni", "Ni", "Ni", "Ni", "Ni", "Ni", "Ni", "Ni", "Sb", "Sb", "Sb", "Sb", "Ni", "Ni", "Ni", "N", "N", "N", "N", "N", "N", "N", "Al", "Al", "Al", "Al", "Al", "Al", "Al", "N", "N", "N", "N", "N", "N", "N", "Al", "Al", "Al", "Al", "Al", "Al", "Al", "N", "N", "N", "N", "N", "N", "N", "Al", "Al", "Al", "Al", "Al", "Al", "Al", "N", "N", "N", "N", "N", "N", "N", "Al", "Al", "Al", "Al", "Al", "Al", "Al", "N", "N", "N", "N", "N", "N", "N", "Al", "Al", "Al", "Al", "Al", "Al", "Al", "N", "N", "N", "N", "N", "N", "N", "Al", "Al", "Al", "Al", "Al", "Al", "Al", "N", "N", "N", "N", "N", "N", "N", "Al", "Al", "Al", "Al", "Al", "Al", "Al", "N", "N", "N", "N", "N", "N", "N", "Al", "Al", "Al", "Al", "Al", "Al", "Al", "N", "N", "N", "N", "N", "N", "N", "Al", "Al", "Al", "Al", "Al", "Al", "Al", "Ni", "Ni", "Sb", "Sb", "Sb", "Sb", "Ni", "Ni", "Ni", "Ni", "Ni", "Ni", "Ni", "Ni", "Ni", "Ni", "Ni", "Ni", "Sb", "Sb", "Sb", "Sb", "Ni", "Ni", "Ni", "Ni", "Ni", "Ni", "Ni", "Ni", "Ni", "Ni", "Ni", "Ni", "Sb", "Sb", "Sb", "Sb", "Ni", "Ni"], "cartesian_positions_angstrom": [[-1.278, 3.385, -14.912], [-4.426, 0.745, -14.844], [-6.973, 0.442, -14.45], [-3.761, 3.213, -14.396], [-5.951, -3.805, -13.861], [-2.749, -1.193, -13.817], [-5.333, -1.394, -13.657], [-2.144, 1.256, -13.645], [-5.84, 2.306, -13.312], [-1.963, 7.575, -12.498], [-3.954, -3.149, -12.484], [-1.419, 3.256, -12.375], [-4.03, 0.416, -12.312], [-2.982, 5.277, -12.162], [-6.512, 0.126, -12.092], [-3.989, 2.907, -12.008], [-4.607, -2.736, -10.31], [-0.062, -0.014, -10.306], [-3.187, 0.008, -10.259], [-1.507, 2.708, -10.228], [-3.102, 5.376, -10.195], [-6.228, -0.003, -10.177], [-4.62, 2.699, -10.173], [-6.178, -3.608, -9.722], [-6.21, 1.803, -9.712], [-1.608, -0.903, -9.687], [-4.695, -0.94, -9.659], [-3.089, 1.795, -9.64], [-4.627, 4.472, -9.613], [-1.557, 4.512, -9.609], [-6.201, -3.592, -7.81], [-6.217, 1.804, -7.79], [-1.566, -0.889, -7.785], [-4.665, -0.916, -7.767], [-3.087, 1.786, -7.753], [-4.658, 4.489, -7.732], [-1.559, 4.48, -7.729], [-0.003, -0.0, -7.188], [-6.212, 0.009, -7.179], [-4.658, 2.686, -7.177], [-1.538, 2.683, -7.166], [-3.114, -0.007, -7.167], [-4.663, -2.699, -7.158], [-3.108, 5.389, -7.156], [-4.665, -2.694, -5.267], [-6.208, 0.004, -5.278], [-3.109, -0.004, -5.273], [-4.658, 2.686, -5.277], [-0.003, 0.0, -5.286], [-1.547, 2.684, -5.271], [-3.106, 5.384, -5.264], [-6.213, -3.592, -4.674], [-1.55, 4.483, -4.683], [-4.662, -0.898, -4.678], [-6.213, 1.794, -4.682], [-1.554, -0.894, -4.677], [-3.106, 1.791, -4.681], [-4.659, 4.48, -4.681], [-6.212, -3.586, -2.781], [-1.553, 4.483, -2.781], [-4.659, -0.897, -2.781], [-6.212, 1.793, -2.781], [-1.553, -0.897, -2.781], [-3.106, 1.793, -2.781], [-4.659, 4.483, -2.781], [-4.659, -2.69, -2.193], [-6.212, 0.0, -2.193], [-3.106, 0.0, -2.193], [-4.659, 2.69, -2.193], [0.0, 0.0, -2.193], [-1.553, 2.69, -2.193], [-3.106, 5.38, -2.193], [-4.659, -2.69, -0.294], [-6.212, 0.0, -0.294], [-3.106, 0.0, -0.294], [-4.659, 2.69, -0.294], [0.0, 0.0, -0.294], [-1.553, 2.69, -0.294], [-3.106, 5.38, -0.294], [-6.212, -3.586, 0.294], [-1.553, 4.483, 0.294], [-4.659, -0.897, 0.294], [-6.212, 1.793, 0.294], [-1.553, -0.897, 0.294], [-3.106, 1.793, 0.294], [-4.659, 4.483, 0.294], [-6.212, -3.586, 2.193], [-1.553, 4.483, 2.193], [-4.659, -0.897, 2.193], [-6.212, 1.793, 2.193], [-1.553, -0.897, 2.193], [-3.106, 1.793, 2.193], [-4.659, 4.483, 2.193], [-4.659, -2.69, 2.781], [-6.212, 0.0, 2.781], [-3.106, 0.0, 2.781], [-4.659, 2.69, 2.781], [0.0, 0.0, 2.781], [-1.553, 2.69, 2.781], [-3.106, 5.38, 2.781], [-4.658, -2.689, 4.697], [-6.21, -0.004, 4.689], [-3.107, 0.007, 4.695], [-4.652, 2.686, 4.691], [-0.002, 0.004, 4.699], [-1.557, 2.687, 4.691], [-3.109, 5.378, 4.69], [-6.216, -3.577, 5.264], [-1.554, 4.48, 5.251], [-4.655, -0.894, 5.262], [-6.207, 1.792, 5.248], [-1.56, -0.898, 5.255], [-3.103, 1.795, 5.279], [-4.659, 4.476, 5.261], [-6.21, 1.791, 7.154], [-1.551, 4.481, 7.158], [-1.566, -0.904, 7.172], [-4.661, 4.465, 7.176], [-4.646, -0.89, 7.186], [-6.217, -3.565, 7.193], [-3.097, 1.8, 7.221], [-0.002, -0.002, 7.679], [-6.219, 0.001, 7.717], [-3.104, 5.362, 7.722], [-4.642, -2.686, 7.725], [-4.674, 2.678, 7.76], [-3.099, 0.003, 7.755], [-1.551, 2.72, 7.773], [-0.019, 0.011, 9.572], [-3.106, 5.339, 9.622], [-6.214, -0.009, 9.618], [-4.627, -2.685, 9.664], [-4.698, 2.639, 9.702], [-3.09, -0.004, 9.736], [-1.536, 2.744, 9.763], [-6.187, -3.593, 10.13], [-1.5, -0.946, 10.186], [-4.681, -0.898, 10.189], [-3.103, 1.81, 10.245], [-4.646, 4.447, 10.272], [-6.292, 1.757, 10.274], [-1.553, 4.577, 10.378], [-1.256, 6.539, 12.427], [-4.428, 3.914, 12.631], [-5.354, -4.441, 12.66], [-2.187, -1.801, 12.751], [-5.725, -0.761, 12.904], [-2.764, 1.932, 13.03], [-2.063, 4.385, 13.36], [-5.304, 1.726, 13.56], [-1.099, 0.09, 14.108], [-4.218, -2.605, 14.144], [-0.506, 2.54, 14.311], [-3.594, -0.171, 14.354], [-7.231, 0.837, 14.876], [-4.06, 3.508, 14.974], [-6.618, 3.314, 15.201], [-3.504, 5.981, 15.247], [-5.532, -1.078, 15.69], [-2.417, 1.598, 15.723], [-1.826, 4.056, 16.083], [-4.937, 1.364, 16.116], [-3.9, -2.975, 16.632], [-0.788, -0.279, 16.609], [-6.432, -3.18, 16.91], [-3.327, -0.497, 16.93], [-6.9, 0.49, 17.457], [-3.784, 3.177, 17.551], [-6.291, 2.936, 17.821], [-3.191, 5.62, 17.829], [-5.283, -1.375, 18.253], [-2.169, 1.312, 18.248], [-1.576, 3.736, 18.648], [-4.653, 1.066, 18.673], [-5.126, 4.719, 19.234], [-2.022, 7.413, 19.192], [-6.096, -3.551, 19.487], [-3.012, -0.879, 19.495], [-3.53, 2.866, 20.119], [-6.635, 0.196, 19.969], [-6.059, 2.638, 20.425], [-2.93, 5.334, 20.393]]}, "structure_relaxed_in_r2scan": {"lattice_angstrom": [[-1.553, 8.069, 0.0], [-6.212, -5.38, 0.0], [-0.593, -2.496, 35.649]], "species": ["Ni", "Ni", "Ni", "Ni", "Ni", "Ni", "Ni", "Ni", "Ni", "Sb", "Sb", "Sb", "Sb", "Ni", "Ni", "Ni", "N", "N", "N", "N", "N", "N", "N", "Al", "Al", "Al", "Al", "Al", "Al", "Al", "N", "N", "N", "N", "N", "N", "N", "Al", "Al", "Al", "Al", "Al", "Al", "Al", "N", "N", "N", "N", "N", "N", "N", "Al", "Al", "Al", "Al", "Al", "Al", "Al", "N", "N", "N", "N", "N", "N", "N", "Al", "Al", "Al", "Al", "Al", "Al", "Al", "N", "N", "N", "N", "N", "N", "N", "Al", "Al", "Al", "Al", "Al", "Al", "Al", "N", "N", "N", "N", "N", "N", "N", "Al", "Al", "Al", "Al", "Al", "Al", "Al", "N", "N", "N", "N", "N", "N", "N", "Al", "Al", "Al", "Al", "Al", "Al", "Al", "N", "N", "N", "N", "N", "N", "N", "Al", "Al", "Al", "Al", "Al", "Al", "Al", "N", "N", "N", "N", "N", "N", "N", "Al", "Al", "Al", "Al", "Al", "Al", "Al", "Ni", "Ni", "Sb", "Sb", "Sb", "Sb", "Ni", "Ni", "Ni", "Ni", "Ni", "Ni", "Ni", "Ni", "Ni", "Ni", "Ni", "Ni", "Sb", "Sb", "Sb", "Sb", "Ni", "Ni", "Ni", "Ni", "Ni", "Ni", "Ni", "Ni", "Ni", "Ni", "Ni", "Ni", "Sb", "Sb", "Sb", "Sb", "Ni", "Ni"], "cartesian_positions_angstrom": [[-1.213, 3.427, -14.915], [-4.371, 0.799, -14.834], [-6.899, 0.473, -14.452], [-3.689, 3.264, -14.337], [-5.922, -3.765, -13.823], [-2.692, -1.17, -13.806], [-5.272, -1.35, -13.643], [-2.099, 1.264, -13.615], [-5.797, 2.337, -13.285], [-1.926, 7.571, -12.509], [-3.923, -3.126, -12.491], [-1.401, 3.284, -12.383], [-3.998, 0.443, -12.301], [-3.007, 5.284, -12.127], [-6.481, 0.13, -12.094], [-3.961, 2.916, -11.953], [-4.608, -2.734, -10.294], [-0.062, -0.016, -10.298], [-3.188, 0.01, -10.242], [-1.51, 2.717, -10.217], [-3.106, 5.375, -10.155], [-6.23, 0.003, -10.149], [-4.625, 2.697, -10.136], [-6.182, -3.606, -9.731], [-6.215, 1.803, -9.704], [-1.607, -0.902, -9.688], [-4.7, -0.938, -9.66], [-3.085, 1.796, -9.633], [-4.633, 4.477, -9.607], [-1.557, 4.515, -9.607], [-6.204, -3.592, -7.8], [-6.222, 1.805, -7.771], [-1.568, -0.889, -7.771], [-4.666, -0.915, -7.754], [-3.09, 1.786, -7.739], [-4.663, 4.489, -7.716], [-1.56, 4.478, -7.714], [-0.007, 0.002, -7.188], [-6.214, 0.008, -7.182], [-4.661, 2.686, -7.179], [-1.539, 2.682, -7.167], [-3.115, -0.009, -7.168], [-4.668, -2.699, -7.16], [-3.11, 5.388, -7.161], [-4.667, -2.693, -5.261], [-6.21, 0.004, -5.272], [-3.11, -0.004, -5.266], [-4.659, 2.686, -5.27], [-0.004, 0.001, -5.278], [-1.548, 2.684, -5.264], [-3.107, 5.384, -5.26], [-6.214, -3.591, -4.678], [-1.551, 4.484, -4.689], [-4.664, -0.897, -4.683], [-6.214, 1.794, -4.688], [-1.555, -0.895, -4.682], [-3.107, 1.791, -4.686], [-4.66, 4.481, -4.687], [-6.212, -3.586, -2.781], [-1.553, 4.483, -2.781], [-4.659, -0.897, -2.781], [-6.212, 1.793, -2.781], [-1.553, -0.897, -2.781], [-3.106, 1.793, -2.781], [-4.659, 4.483, -2.781], [-4.659, -2.69, -2.193], [-6.212, 0.0, -2.193], [-3.106, 0.0, -2.193], [-4.659, 2.69, -2.193], [0.0, 0.0, -2.193], [-1.553, 2.69, -2.193], [-3.106, 5.38, -2.193], [-4.659, -2.69, -0.294], [-6.212, 0.0, -0.294], [-3.106, 0.0, -0.294], [-4.659, 2.69, -0.294], [0.0, 0.0, -0.294], [-1.553, 2.69, -0.294], [-3.106, 5.38, -0.294], [-6.212, -3.586, 0.294], [-1.553, 4.483, 0.294], [-4.659, -0.897, 0.294], [-6.212, 1.793, 0.294], [-1.553, -0.897, 0.294], [-3.106, 1.793, 0.294], [-4.659, 4.483, 0.294], [-6.212, -3.586, 2.193], [-1.553, 4.483, 2.193], [-4.659, -0.897, 2.193], [-6.212, 1.793, 2.193], [-1.553, -0.897, 2.193], [-3.106, 1.793, 2.193], [-4.659, 4.483, 2.193], [-4.659, -2.69, 2.781], [-6.212, 0.0, 2.781], [-3.106, 0.0, 2.781], [-4.659, 2.69, 2.781], [0.0, 0.0, 2.781], [-1.553, 2.69, 2.781], [-3.106, 5.38, 2.781], [-4.659, -2.693, 4.688], [-6.212, -0.006, 4.681], [-3.108, 0.002, 4.688], [-4.655, 2.681, 4.684], [-0.003, -0.001, 4.691], [-1.556, 2.684, 4.684], [-3.11, 5.374, 4.683], [-6.216, -3.582, 5.271], [-1.554, 4.476, 5.26], [-4.658, -0.898, 5.269], [-6.209, 1.787, 5.26], [-1.561, -0.903, 5.264], [-3.103, 1.791, 5.285], [-4.661, 4.471, 5.267], [-6.213, 1.782, 7.157], [-1.553, 4.473, 7.154], [-1.569, -0.912, 7.167], [-4.663, 4.457, 7.169], [-4.656, -0.898, 7.177], [-6.217, -3.577, 7.182], [-3.098, 1.791, 7.208], [-0.007, -0.011, 7.706], [-6.225, -0.008, 7.748], [-3.105, 5.352, 7.741], [-4.644, -2.694, 7.748], [-4.673, 2.669, 7.781], [-3.108, -0.008, 7.774], [-1.55, 2.71, 7.793], [-0.026, -0.0, 9.585], [-3.107, 5.334, 9.621], [-6.225, -0.02, 9.635], [-4.63, -2.698, 9.656], [-4.686, 2.631, 9.699], [-3.106, -0.02, 9.715], [-1.534, 2.727, 9.74], [-6.184, -3.605, 10.167], [-1.521, -0.952, 10.193], [-4.696, -0.916, 10.234], [-3.092, 1.789, 10.265], [-4.641, 4.444, 10.3], [-6.285, 1.751, 10.3], [-1.567, 4.553, 10.41], [-1.224, 6.593, 12.432], [-4.422, 3.966, 12.648], [-5.333, -4.405, 12.67], [-2.135, -1.792, 12.759], [-5.668, -0.734, 12.902], [-2.758, 1.952, 12.987], [-1.987, 4.384, 13.236], [-5.274, 1.754, 13.553], [-1.087, 0.114, 14.084], [-4.201, -2.57, 14.136], [-0.502, 2.567, 14.308], [-3.564, -0.145, 14.352], [-7.239, 0.877, 14.867], [-4.065, 3.556, 14.955], [-6.631, 3.359, 15.195], [-3.506, 6.037, 15.249], [-5.541, -1.02, 15.662], [-2.42, 1.644, 15.678], [-1.832, 4.1, 16.035], [-4.94, 1.413, 16.089], [-3.892, -2.944, 16.616], [-0.783, -0.237, 16.598], [-6.416, -3.141, 16.886], [-3.324, -0.457, 16.911], [-6.899, 0.533, 17.441], [-3.785, 3.224, 17.53], [-6.268, 2.963, 17.809], [-3.182, 5.649, 17.812], [-5.293, -1.325, 18.207], [-2.175, 1.357, 18.2], [-1.571, 3.767, 18.613], [-4.649, 1.102, 18.663], [-5.127, 4.755, 19.234], [-2.02, 7.446, 19.17], [-6.093, -3.516, 19.454], [-3.011, -0.84, 19.471], [-3.526, 2.894, 20.109], [-6.63, 0.228, 19.956], [-6.058, 2.66, 20.397], [-2.919, 5.353, 20.342]]}}, {"contact_face": "(101)", "contact_strains_percent": [2.1, 0.6], "area_angstrom2": 33.4, "formula": "Al36N36Ni27Sb10", "electron_barrier_eV": 2.06, "hole_barrier_eV": 3.55, "interface_energy_J_per_m2": 1.96, "rough_electron_barrier_at_the_opposite_face_eV": 3.38, "k_mesh": [6, 4, 1], "largest_force_eV_per_angstrom": 0.021, "relaxation_settled": true, "thickest_mixed_layer_angstrom": 0.0, "contact_atoms": 37, "contact_atoms_over_3.6_angstrom_from_the_semiconductors": 28, "structure_from_the_learned_potential": {"lattice_angstrom": [[0.0, 5.38, 0.0], [-6.212, 0.0, 0.0], [0.4, -1.24, 37.426]], "species": ["Ni", "Sb", "Ni", "Ni", "Ni", "Ni", "Sb", "Sb", "Ni", "Ni", "N", "N", "N", "N", "Al", "Al", "Al", "Al", "N", "N", "N", "N", "Al", "Al", "Al", "Al", "N", "N", "N", "N", "Al", "Al", "Al", "Al", "N", "N", "N", "N", "Al", "Al", "Al", "Al", "N", "N", "N", "N", "Al", "Al", "Al", "Al", "N", "N", "N", "N", "Al", "Al", "Al", "Al", "N", "N", "N", "N", "Al", "Al", "Al", "Al", "N", "N", "N", "N", "Al", "Al", "Al", "Al", "N", "N", "N", "N", "Al", "Al", "Al", "Al", "Ni", "Ni", "Sb", "Ni", "Sb", "Ni", "Ni", "Ni", "Ni", "Ni", "Sb", "Sb", "Ni", "Ni", "Ni", "Ni", "Ni", "Ni", "Sb", "Sb", "Ni", "Ni", "Ni", "Ni", "Ni", "Ni", "Sb"], "cartesian_positions_angstrom": [[-2.284, 0.026, -15.285], [-2.264, 2.711, -15.188], [-0.392, 4.1, -14.166], [-0.383, 1.33, -14.163], [-3.902, 4.075, -13.773], [-3.912, 1.357, -13.77], [-2.371, 0.027, -12.363], [-5.338, 2.725, -12.313], [-1.639, 2.696, -12.271], [-6.124, 0.018, -12.134], [-1.583, 2.69, -10.26], [-3.043, -0.003, -10.259], [-4.724, 2.689, -10.244], [-6.181, -0.001, -10.186], [-3.117, 1.804, -9.709], [-4.633, 4.503, -9.686], [-1.506, 4.451, -9.636], [-0.063, 1.77, -9.627], [-3.121, 1.793, -7.795], [-4.639, 4.481, -7.782], [-1.546, 4.477, -7.748], [-0.012, 1.795, -7.744], [-4.663, 2.691, -7.175], [-3.099, 0.003, -7.175], [-6.2, 5.373, -7.171], [-1.569, 2.686, -7.162], [-3.104, 5.382, -5.277], [-4.659, 2.69, -5.277], [0.005, -0.004, -5.273], [-1.56, 2.686, -5.268], [-4.656, 4.482, -4.679], [-0.001, 1.792, -4.683], [-1.552, 4.482, -4.682], [-3.11, 1.792, -4.676], [-4.659, 4.483, -2.781], [0.0, 1.793, -2.781], [-1.553, 4.483, -2.781], [-3.106, 1.793, -2.781], [-3.106, 5.38, -2.193], [-4.659, 2.69, -2.193], [0.0, 0.0, -2.193], [-1.553, 2.69, -2.193], [-3.106, 5.38, -0.294], [-4.659, 2.69, -0.294], [0.0, 0.0, -0.294], [-1.553, 2.69, -0.294], [-4.659, 4.483, 0.294], [0.0, 1.793, 0.294], [-1.553, 4.483, 0.294], [-3.106, 1.793, 0.294], [-4.659, 4.483, 2.193], [0.0, 1.793, 2.193], [-1.553, 4.483, 2.193], [-3.106, 1.793, 2.193], [-3.106, 5.38, 2.781], [-4.659, 2.69, 2.781], [0.0, 0.0, 2.781], [-1.553, 2.69, 2.781], [-3.105, 5.381, 4.697], [-4.659, 2.69, 4.685], [0.002, -0.002, 4.692], [-1.556, 2.692, 4.703], [-4.658, 4.477, 5.256], [0.005, 1.792, 5.253], [-1.551, 4.489, 5.263], [-3.114, 1.795, 5.262], [-6.204, 1.794, 7.162], [-4.654, 4.474, 7.174], [-3.123, 1.794, 7.191], [-1.547, 4.496, 7.198], [-1.547, 2.679, 7.694], [-3.121, 5.378, 7.719], [-6.183, 0.013, 7.735], [-4.678, 2.695, 7.769], [-1.555, 2.688, 9.602], [-6.168, 0.003, 9.655], [-3.126, 5.367, 9.672], [-4.698, 2.679, 9.717], [-1.516, 4.481, 10.054], [-3.098, 1.823, 10.168], [-0.064, 1.767, 10.333], [-4.687, 4.45, 10.371], [-2.947, 0.091, 11.762], [-1.017, 1.501, 12.691], [-1.048, 4.112, 12.775], [-4.67, 4.177, 13.008], [-4.647, 1.516, 12.99], [-2.73, 2.811, 14.176], [-2.703, 0.135, 14.171], [-0.006, 0.142, 14.641], [-0.013, 2.805, 14.674], [-4.322, 1.472, 15.71], [-4.315, 4.167, 15.732], [-1.643, 1.47, 16.105], [-1.63, 4.173, 16.103], [-5.918, 2.822, 17.221], [-5.916, 0.131, 17.221], [-3.286, 0.131, 17.66], [-3.281, 2.818, 17.653], [-1.361, 1.474, 18.745], [-1.36, 4.164, 18.753], [-4.875, 1.476, 19.146], [-4.87, 4.163, 19.149], [-2.939, 2.802, 20.261], [-2.942, 0.147, 20.264], [-0.328, 0.142, 20.677], [-0.33, 2.808, 20.678], [-4.612, 1.479, 21.776], [-4.611, 4.163, 21.754]]}, "structure_relaxed_in_r2scan": {"lattice_angstrom": [[0.0, 5.38, 0.0], [-6.212, 0.0, 0.0], [0.402, -1.255, 37.372]], "species": ["Ni", "Sb", "Ni", "Ni", "Ni", "Ni", "Sb", "Sb", "Ni", "Ni", "N", "N", "N", "N", "Al", "Al", "Al", "Al", "N", "N", "N", "N", "Al", "Al", "Al", "Al", "N", "N", "N", "N", "Al", "Al", "Al", "Al", "N", "N", "N", "N", "Al", "Al", "Al", "Al", "N", "N", "N", "N", "Al", "Al", "Al", "Al", "N", "N", "N", "N", "Al", "Al", "Al", "Al", "N", "N", "N", "N", "Al", "Al", "Al", "Al", "N", "N", "N", "N", "Al", "Al", "Al", "Al", "N", "N", "N", "N", "Al", "Al", "Al", "Al", "Ni", "Ni", "Sb", "Ni", "Sb", "Ni", "Ni", "Ni", "Ni", "Ni", "Sb", "Sb", "Ni", "Ni", "Ni", "Ni", "Ni", "Ni", "Sb", "Sb", "Ni", "Ni", "Ni", "Ni", "Ni", "Ni", "Sb"], "cartesian_positions_angstrom": [[-2.275, 0.042, -15.262], [-2.292, 2.725, -15.15], [-0.405, 4.105, -14.171], [-0.395, 1.348, -14.147], [-3.908, 4.096, -13.719], [-3.923, 1.373, -13.712], [-2.352, 0.052, -12.35], [-5.354, 2.747, -12.287], [-1.654, 2.713, -12.265], [-6.097, 0.005, -12.138], [-1.587, 2.694, -10.231], [-3.035, 0.002, -10.239], [-4.73, 2.692, -10.22], [-6.177, 0.002, -10.162], [-3.12, 1.807, -9.705], [-4.629, 4.508, -9.685], [-1.501, 4.456, -9.635], [-0.067, 1.771, -9.624], [-3.123, 1.792, -7.779], [-4.636, 4.481, -7.767], [-1.544, 4.478, -7.733], [-0.014, 1.796, -7.729], [-4.663, 2.692, -7.176], [-3.098, 0.004, -7.176], [-6.198, 5.374, -7.176], [-1.57, 2.687, -7.166], [-3.104, 5.384, -5.269], [-4.659, 2.692, -5.269], [0.006, -0.002, -5.268], [-1.56, 2.688, -5.263], [-4.655, 4.484, -4.685], [-0.001, 1.792, -4.689], [-1.551, 4.483, -4.688], [-3.11, 1.793, -4.682], [-4.659, 4.483, -2.781], [0.0, 1.793, -2.781], [-1.553, 4.483, -2.781], [-3.106, 1.793, -2.781], [-3.106, 5.38, -2.193], [-4.659, 2.69, -2.193], [0.0, 0.0, -2.193], [-1.553, 2.69, -2.193], [-3.106, 5.38, -0.294], [-4.659, 2.69, -0.294], [0.0, 0.0, -0.294], [-1.553, 2.69, -0.294], [-4.659, 4.483, 0.294], [0.0, 1.793, 0.294], [-1.553, 4.483, 0.294], [-3.106, 1.793, 0.294], [-4.659, 4.483, 2.193], [0.0, 1.793, 2.193], [-1.553, 4.483, 2.193], [-3.106, 1.793, 2.193], [-3.106, 5.38, 2.781], [-4.659, 2.69, 2.781], [0.0, 0.0, 2.781], [-1.553, 2.69, 2.781], [-3.104, 5.382, 4.688], [-4.657, 2.691, 4.679], [0.003, -0.001, 4.686], [-1.555, 2.692, 4.694], [-4.655, 4.479, 5.266], [0.006, 1.794, 5.262], [-1.551, 4.49, 5.271], [-3.113, 1.794, 5.272], [-6.203, 1.795, 7.159], [-4.65, 4.473, 7.169], [-3.121, 1.791, 7.183], [-1.548, 4.495, 7.186], [-1.548, 2.681, 7.718], [-3.118, 5.378, 7.759], [-6.183, 0.011, 7.753], [-4.673, 2.693, 7.795], [-1.552, 2.692, 9.603], [-6.166, 0.002, 9.645], [-3.115, 5.369, 9.679], [-4.689, 2.674, 9.716], [-1.502, 4.478, 10.104], [-3.086, 1.83, 10.222], [-0.063, 1.758, 10.363], [-4.691, 4.443, 10.392], [-2.97, 0.09, 11.776], [-1.049, 1.5, 12.694], [-1.028, 4.122, 12.77], [-4.673, 4.164, 13.024], [-4.698, 1.489, 13.004], [-2.751, 2.799, 14.107], [-2.7, 0.145, 14.16], [-0.027, 0.134, 14.648], [-0.026, 2.823, 14.684], [-4.349, 1.485, 15.699], [-4.306, 4.167, 15.719], [-1.673, 1.49, 16.097], [-1.633, 4.171, 16.089], [-5.93, 2.814, 17.222], [-5.935, 0.143, 17.194], [-3.273, 0.133, 17.643], [-3.269, 2.829, 17.649], [-1.381, 1.468, 18.765], [-1.347, 4.171, 18.731], [-4.878, 1.47, 19.128], [-4.85, 4.17, 19.118], [-2.944, 2.805, 20.238], [-2.946, 0.147, 20.242], [-0.311, 0.129, 20.669], [-0.316, 2.813, 20.654], [-4.629, 1.474, 21.751], [-4.589, 4.164, 21.738]]}}, {"contact_face": "(001)", "contact_strains_percent": [2.1, -2.5], "area_angstrom2": 66.8, "formula": "Al72N72Ni49Sb18", "electron_barrier_eV": 2.62, "hole_barrier_eV": 2.99, "interface_energy_J_per_m2": 1.88, "rough_electron_barrier_at_the_opposite_face_eV": 3.25, "k_mesh": [6, 2, 1], "largest_force_eV_per_angstrom": 0.022, "relaxation_settled": true, "thickest_mixed_layer_angstrom": 0.0, "contact_atoms": 67, "contact_atoms_over_3.6_angstrom_from_the_semiconductors": 47, "structure_from_the_learned_potential": {"lattice_angstrom": [[0.0, 5.38, 0.0], [-12.424, 0.0, 0.0], [4.348, -1.466, 35.878]], "species": ["Ni", "Ni", "Ni", "Ni", "Ni", "Ni", "Sb", "Sb", "Ni", "Sb", "Ni", "Sb", "Sb", "Sb", "Ni", "Ni", "Ni", "Ni", "Ni", "N", "N", "N", "N", "N", "N", "N", "N", "Al", "Al", "Al", "Al", "Al", "Al", "Al", "Al", "N", "N", "N", "N", "N", "N", "N", "N", "Al", "Al", "Al", "Al", "Al", "Al", "Al", "Al", "N", "N", "N", "N", "N", "N", "N", "N", "Al", "Al", "Al", "Al", "Al", "Al", "Al", "Al", "N", "N", "N", "N", "N", "N", "N", "N", "Al", "Al", "Al", "Al", "Al", "Al", "Al", "Al", "N", "N", "N", "N", "N", "N", "N", "N", "Al", "Al", "Al", "Al", "Al", "Al", "Al", "Al", "N", "N", "N", "N", "N", "N", "N", "N", "Al", "Al", "Al", "Al", "Al", "Al", "Al", "Al", "N", "N", "N", "N", "N", "N", "N", "N", "Al", "Al", "Al", "Al", "Al", "Al", "Al", "Al", "N", "N", "N", "N", "N", "N", "N", "N", "Al", "Al", "Al", "Al", "Al", "Al", "Al", "Al", "N", "N", "N", "N", "N", "N", "N", "N", "Al", "Al", "Al", "Al", "Al", "Al", "Al", "Al", "Ni", "Ni", "Ni", "Ni", "Ni", "Ni", "Ni", "Ni", "Ni", "Sb", "Sb", "Sb", "Sb", "Sb", "Sb", "Ni", "Ni", "Ni", "Ni", "Ni", "Ni", "Ni", "Ni", "Ni", "Ni", "Ni", "Ni", "Ni", "Ni", "Ni", "Ni", "Ni", "Ni", "Sb", "Sb", "Sb", "Sb", "Sb", "Sb", "Ni", "Ni", "Ni", "Ni", "Ni", "Ni", "Ni", "Ni", "Ni"], "cartesian_positions_angstrom": [[-9.519, 1.744, -14.558], [-1.238, 1.664, -14.554], [-5.408, 1.72, -14.535], [-9.553, 4.339, -14.53], [-5.333, 4.389, -14.472], [-1.291, 4.4, -14.46], [-7.438, 3.117, -14.028], [-3.298, 2.961, -13.962], [-11.532, 0.351, -13.937], [-11.692, 3.034, -13.922], [-7.465, 0.36, -13.883], [-9.502, 0.26, -12.368], [-5.533, 0.312, -12.291], [-0.927, 0.321, -12.293], [-1.457, 2.781, -12.191], [-5.037, 2.792, -12.133], [-10.072, 2.743, -12.141], [-3.194, 4.73, -12.055], [-7.608, 1.975, -11.933], [-10.824, 2.697, -10.301], [-0.056, 0.022, -10.282], [-1.538, 2.696, -10.26], [-4.678, 2.686, -10.225], [-6.189, 0.001, -10.212], [-9.333, 5.376, -10.219], [-3.122, 5.349, -10.199], [-7.749, 2.669, -10.174], [-3.105, 1.789, -9.73], [-12.394, 1.833, -9.715], [-10.912, 4.46, -9.717], [-7.752, 4.458, -9.691], [-1.58, 4.457, -9.633], [-9.32, 1.82, -9.628], [-4.646, 4.446, -9.616], [-6.194, 1.804, -9.604], [-10.885, 4.488, -7.808], [-3.101, 1.79, -7.795], [-12.413, 1.798, -7.8], [-7.767, 4.485, -7.787], [-1.549, 4.479, -7.752], [-9.323, 1.793, -7.747], [-4.663, 4.473, -7.732], [-6.207, 1.786, -7.725], [-1.551, 2.679, -7.184], [-0.0, 0.01, -7.182], [-9.326, 5.375, -7.182], [-3.105, 0.004, -7.172], [-10.878, 2.697, -7.177], [-7.765, 2.691, -7.165], [-4.644, 2.678, -7.156], [-6.216, 5.371, -7.154], [-9.322, -0.004, -5.282], [-10.874, 2.694, -5.28], [-6.216, 5.374, -5.263], [-7.767, 2.691, -5.27], [-3.104, 5.38, -5.272], [-4.653, 2.684, -5.263], [0.003, 0.004, -5.283], [-1.55, 2.686, -5.28], [-10.873, 4.484, -4.679], [0.0, 1.794, -4.68], [-7.77, 4.481, -4.675], [-9.321, 1.792, -4.685], [-4.657, 4.48, -4.679], [-6.212, 1.791, -4.679], [-1.551, 4.481, -4.686], [-3.102, 1.79, -4.676], [-10.871, 4.483, -2.781], [0.0, 1.793, -2.781], [-7.765, 4.483, -2.781], [-9.318, 1.793, -2.781], [-4.659, 4.483, -2.781], [-6.212, 1.793, -2.781], [-1.553, 4.483, -2.781], [-3.106, 1.793, -2.781], [-9.318, 0.0, -2.193], [-10.871, 2.69, -2.193], [-6.212, 5.38, -2.193], [-7.765, 2.69, -2.193], [-3.106, 5.38, -2.193], [-4.659, 2.69, -2.193], [0.0, 0.0, -2.193], [-1.553, 2.69, -2.193], [-9.318, 0.0, -0.294], [-10.871, 2.69, -0.294], [-6.212, 5.38, -0.294], [-7.765, 2.69, -0.294], [-3.106, 5.38, -0.294], [-4.659, 2.69, -0.294], [0.0, 0.0, -0.294], [-1.553, 2.69, -0.294], [-10.871, 4.483, 0.294], [0.0, 1.793, 0.294], [-7.765, 4.483, 0.294], [-9.318, 1.793, 0.294], [-4.659, 4.483, 0.294], [-6.212, 1.793, 0.294], [-1.553, 4.483, 0.294], [-3.106, 1.793, 0.294], [-10.871, 4.483, 2.193], [0.0, 1.793, 2.193], [-7.765, 4.483, 2.193], [-9.318, 1.793, 2.193], [-4.659, 4.483, 2.193], [-6.212, 1.793, 2.193], [-1.553, 4.483, 2.193], [-3.106, 1.793, 2.193], [-9.318, 0.0, 2.781], [-10.871, 2.69, 2.781], [-6.212, 5.38, 2.781], [-7.765, 2.69, 2.781], [-3.106, 5.38, 2.781], [-4.659, 2.69, 2.781], [0.0, 0.0, 2.781], [-1.553, 2.69, 2.781], [-9.318, 0.002, 4.689], [-10.867, 2.691, 4.694], [-6.218, 5.38, 4.684], [-7.769, 2.69, 4.694], [-3.106, 5.38, 4.684], [-4.662, 2.689, 4.69], [0.006, -0.0, 4.684], [-1.55, 2.689, 4.69], [-10.865, 4.485, 5.272], [0.007, 1.79, 5.262], [-7.77, 4.485, 5.272], [-9.318, 1.789, 5.278], [-4.665, 4.488, 5.253], [-6.219, 1.79, 5.262], [-1.547, 4.488, 5.253], [-3.106, 1.793, 5.256], [-4.666, 4.493, 7.159], [-1.544, 4.492, 7.159], [-3.105, 1.794, 7.176], [-12.419, 1.789, 7.177], [-6.216, 1.789, 7.177], [-7.772, 4.487, 7.189], [-10.863, 4.487, 7.189], [-9.317, 1.787, 7.203], [-4.668, 2.705, 7.697], [-1.544, 2.705, 7.698], [-3.105, 5.367, 7.724], [-10.872, 2.696, 7.749], [-7.762, 2.697, 7.749], [-12.417, 5.375, 7.762], [-6.218, 5.375, 7.762], [-9.318, 5.374, 7.792], [-4.648, 2.707, 9.625], [-1.566, 2.707, 9.627], [-3.106, -0.005, 9.644], [-7.742, 2.688, 9.671], [-10.895, 2.687, 9.671], [-12.418, 5.375, 9.691], [-6.22, 5.376, 9.692], [-9.319, 5.378, 9.753], [-3.107, 1.792, 10.071], [-6.174, 1.796, 10.201], [-0.039, 1.795, 10.2], [-9.319, 1.828, 10.217], [-4.649, 4.484, 10.323], [-1.566, 4.485, 10.325], [-10.886, 4.451, 10.394], [-7.753, 4.451, 10.396], [-9.319, 0.201, 12.219], [-1.003, 2.964, 12.36], [-5.213, 2.966, 12.364], [-9.321, 2.991, 12.439], [-1.016, 0.197, 12.483], [-5.2, 0.198, 12.478], [-3.106, 4.25, 12.724], [-7.28, 4.291, 12.894], [-11.358, 4.29, 12.892], [-11.366, 1.59, 12.996], [-7.275, 1.591, 12.996], [-3.108, 1.574, 12.992], [-9.322, 4.324, 14.657], [-1.043, 4.258, 14.668], [-5.179, 4.26, 14.664], [-9.322, 1.584, 14.689], [-5.179, 1.598, 14.702], [-1.04, 1.598, 14.708], [-3.111, 0.242, 15.26], [-3.112, 2.92, 15.262], [-11.381, 2.933, 15.274], [-7.267, 2.931, 15.273], [-11.413, 0.26, 15.281], [-7.235, 0.262, 15.28], [-9.324, 2.952, 16.857], [-1.039, 2.946, 16.878], [-5.183, 2.944, 16.868], [-9.324, 0.24, 16.875], [-1.042, 0.232, 16.876], [-5.18, 0.234, 16.866], [-7.256, 4.28, 17.474], [-11.392, 4.28, 17.479], [-3.107, 4.283, 17.452], [-7.255, 1.593, 17.49], [-11.393, 1.595, 17.487], [-3.108, 1.59, 17.478], [-9.33, 4.26, 19.148], [-1.02, 4.275, 19.164], [-5.193, 4.279, 19.144], [-9.325, 1.602, 19.148], [-1.035, 1.605, 19.151], [-5.18, 1.6, 19.124], [-7.26, 2.916, 19.765], [-11.388, 2.906, 19.775], [-3.11, 2.973, 19.718], [-7.256, 0.252, 19.747], [-11.387, 0.244, 19.732], [-3.11, 0.248, 19.726]]}, "structure_relaxed_in_r2scan": {"lattice_angstrom": [[0.0, 5.38, 0.0], [-12.424, 0.0, 0.0], [4.337, -1.471, 35.878]], "species": ["Ni", "Ni", "Ni", "Ni", "Ni", "Ni", "Sb", "Sb", "Ni", "Sb", "Ni", "Sb", "Sb", "Sb", "Ni", "Ni", "Ni", "Ni", "Ni", "N", "N", "N", "N", "N", "N", "N", "N", "Al", "Al", "Al", "Al", "Al", "Al", "Al", "Al", "N", "N", "N", "N", "N", "N", "N", "N", "Al", "Al", "Al", "Al", "Al", "Al", "Al", "Al", "N", "N", "N", "N", "N", "N", "N", "N", "Al", "Al", "Al", "Al", "Al", "Al", "Al", "Al", "N", "N", "N", "N", "N", "N", "N", "N", "Al", "Al", "Al", "Al", "Al", "Al", "Al", "Al", "N", "N", "N", "N", "N", "N", "N", "N", "Al", "Al", "Al", "Al", "Al", "Al", "Al", "Al", "N", "N", "N", "N", "N", "N", "N", "N", "Al", "Al", "Al", "Al", "Al", "Al", "Al", "Al", "N", "N", "N", "N", "N", "N", "N", "N", "Al", "Al", "Al", "Al", "Al", "Al", "Al", "Al", "N", "N", "N", "N", "N", "N", "N", "N", "Al", "Al", "Al", "Al", "Al", "Al", "Al", "Al", "N", "N", "N", "N", "N", "N", "N", "N", "Al", "Al", "Al", "Al", "Al", "Al", "Al", "Al", "Ni", "Ni", "Ni", "Ni", "Ni", "Ni", "Ni", "Ni", "Ni", "Sb", "Sb", "Sb", "Sb", "Sb", "Sb", "Ni", "Ni", "Ni", "Ni", "Ni", "Ni", "Ni", "Ni", "Ni", "Ni", "Ni", "Ni", "Ni", "Ni", "Ni", "Ni", "Ni", "Ni", "Sb", "Sb", "Sb", "Sb", "Sb", "Sb", "Ni", "Ni", "Ni", "Ni", "Ni", "Ni", "Ni", "Ni", "Ni"], "cartesian_positions_angstrom": [[-9.504, 1.754, -14.558], [-1.225, 1.666, -14.543], [-5.377, 1.722, -14.537], [-9.543, 4.325, -14.467], [-5.297, 4.398, -14.412], [-1.277, 4.4, -14.423], [-7.404, 3.125, -14.046], [-3.278, 2.956, -13.908], [-11.513, 0.36, -13.928], [-11.687, 3.038, -13.906], [-7.459, 0.371, -13.871], [-9.485, 0.309, -12.348], [-5.546, 0.35, -12.262], [-0.916, 0.338, -12.276], [-1.43, 2.785, -12.169], [-5.046, 2.802, -12.12], [-10.074, 2.77, -12.129], [-3.203, 4.747, -12.044], [-7.614, 2.02, -11.944], [-10.829, 2.702, -10.271], [-0.064, 0.027, -10.265], [-1.536, 2.702, -10.228], [-4.674, 2.694, -10.195], [-6.18, 0.008, -10.187], [-9.335, 5.38, -10.21], [-3.122, 5.356, -10.185], [-7.75, 2.674, -10.155], [-3.104, 1.794, -9.722], [-12.396, 1.837, -9.705], [-10.915, 4.466, -9.718], [-7.751, 4.465, -9.692], [-1.582, 4.462, -9.629], [-9.321, 1.826, -9.627], [-4.644, 4.451, -9.609], [-6.192, 1.813, -9.599], [-10.886, 4.49, -7.796], [-3.102, 1.789, -7.777], [-12.414, 1.798, -7.783], [-7.768, 4.488, -7.775], [-1.551, 4.482, -7.739], [-9.322, 1.793, -7.737], [-4.662, 4.476, -7.717], [-6.207, 1.787, -7.712], [-1.551, 2.681, -7.184], [-0.0, 0.01, -7.18], [-9.327, 5.376, -7.182], [-3.105, 0.006, -7.168], [-10.878, 2.699, -7.18], [-7.765, 2.693, -7.168], [-4.644, 2.679, -7.157], [-6.218, 5.373, -7.153], [-9.322, -0.004, -5.276], [-10.874, 2.696, -5.275], [-6.217, 5.374, -5.256], [-7.767, 2.693, -5.266], [-3.105, 5.382, -5.265], [-4.653, 2.685, -5.257], [0.003, 0.004, -5.274], [-1.55, 2.686, -5.275], [-10.873, 4.485, -4.682], [0.0, 1.795, -4.684], [-7.77, 4.482, -4.678], [-9.321, 1.794, -4.689], [-4.657, 4.481, -4.682], [-6.212, 1.793, -4.683], [-1.552, 4.482, -4.689], [-3.101, 1.792, -4.679], [-10.871, 4.483, -2.781], [0.0, 1.793, -2.781], [-7.765, 4.483, -2.781], [-9.318, 1.793, -2.781], [-4.659, 4.483, -2.781], [-6.212, 1.793, -2.781], [-1.553, 4.483, -2.781], [-3.106, 1.793, -2.781], [-9.318, 0.0, -2.193], [-10.871, 2.69, -2.193], [-6.212, 5.38, -2.193], [-7.765, 2.69, -2.193], [-3.106, 5.38, -2.193], [-4.659, 2.69, -2.193], [0.0, 0.0, -2.193], [-1.553, 2.69, -2.193], [-9.318, 0.0, -0.294], [-10.871, 2.69, -0.294], [-6.212, 5.38, -0.294], [-7.765, 2.69, -0.294], [-3.106, 5.38, -0.294], [-4.659, 2.69, -0.294], [0.0, 0.0, -0.294], [-1.553, 2.69, -0.294], [-10.871, 4.483, 0.294], [0.0, 1.793, 0.294], [-7.765, 4.483, 0.294], [-9.318, 1.793, 0.294], [-4.659, 4.483, 0.294], [-6.212, 1.793, 0.294], [-1.553, 4.483, 0.294], [-3.106, 1.793, 0.294], [-10.871, 4.483, 2.193], [0.0, 1.793, 2.193], [-7.765, 4.483, 2.193], [-9.318, 1.793, 2.193], [-4.659, 4.483, 2.193], [-6.212, 1.793, 2.193], [-1.553, 4.483, 2.193], [-3.106, 1.793, 2.193], [-9.318, 0.0, 2.781], [-10.871, 2.69, 2.781], [-6.212, 5.38, 2.781], [-7.765, 2.69, 2.781], [-3.106, 5.38, 2.781], [-4.659, 2.69, 2.781], [0.0, 0.0, 2.781], [-1.553, 2.69, 2.781], [-9.318, 0.002, 4.684], [-10.868, 2.69, 4.687], [-6.217, 5.38, 4.68], [-7.769, 2.69, 4.687], [-3.106, 5.38, 4.679], [-4.661, 2.689, 4.684], [0.005, -0.0, 4.68], [-1.55, 2.689, 4.684], [-10.866, 4.484, 5.276], [0.006, 1.79, 5.269], [-7.77, 4.484, 5.276], [-9.318, 1.79, 5.283], [-4.664, 4.487, 5.259], [-6.218, 1.79, 5.269], [-1.548, 4.487, 5.259], [-3.106, 1.792, 5.261], [-4.665, 4.491, 7.156], [-1.547, 4.49, 7.156], [-3.106, 1.792, 7.167], [-12.421, 1.789, 7.173], [-6.216, 1.789, 7.173], [-7.771, 4.483, 7.179], [-10.866, 4.482, 7.179], [-9.318, 1.787, 7.195], [-4.665, 2.702, 7.717], [-1.548, 2.702, 7.718], [-3.106, 5.367, 7.744], [-10.873, 2.694, 7.768], [-7.763, 2.694, 7.767], [-12.417, 5.372, 7.774], [-6.22, 5.372, 7.773], [-9.319, 5.37, 7.799], [-4.642, 2.706, 9.62], [-1.57, 2.707, 9.621], [-3.106, -0.006, 9.647], [-7.742, 2.681, 9.671], [-10.895, 2.681, 9.671], [-12.413, 5.37, 9.68], [-6.223, 5.37, 9.679], [-9.318, 5.362, 9.722], [-3.107, 1.792, 10.113], [-6.172, 1.79, 10.21], [-0.041, 1.79, 10.211], [-9.318, 1.811, 10.239], [-4.653, 4.485, 10.34], [-1.56, 4.486, 10.341], [-10.879, 4.448, 10.408], [-7.757, 4.448, 10.407], [-9.321, 0.251, 12.292], [-1.001, 2.946, 12.378], [-5.214, 2.946, 12.374], [-9.32, 2.967, 12.475], [-1.018, 0.227, 12.495], [-5.196, 0.229, 12.489], [-3.108, 4.24, 12.774], [-7.281, 4.308, 12.907], [-11.358, 4.307, 12.907], [-11.369, 1.603, 13.053], [-7.272, 1.602, 13.043], [-3.107, 1.576, 13.018], [-9.319, 4.333, 14.658], [-1.044, 4.261, 14.651], [-5.175, 4.261, 14.642], [-9.322, 1.589, 14.727], [-5.177, 1.597, 14.721], [-1.04, 1.597, 14.729], [-3.109, 0.241, 15.289], [-3.108, 2.925, 15.28], [-11.379, 2.95, 15.31], [-7.264, 2.942, 15.3], [-11.417, 0.251, 15.318], [-7.225, 0.257, 15.313], [-9.321, 2.957, 16.87], [-1.036, 2.951, 16.881], [-5.181, 2.948, 16.865], [-9.323, 0.24, 16.891], [-1.046, 0.226, 16.889], [-5.173, 0.227, 16.874], [-7.254, 4.277, 17.493], [-11.393, 4.28, 17.512], [-3.106, 4.276, 17.462], [-7.249, 1.597, 17.519], [-11.394, 1.597, 17.516], [-3.107, 1.596, 17.506], [-9.331, 4.258, 19.165], [-1.013, 4.269, 19.183], [-5.195, 4.272, 19.158], [-9.32, 1.602, 19.166], [-1.035, 1.617, 19.171], [-5.18, 1.613, 19.15], [-7.261, 2.928, 19.802], [-11.382, 2.898, 19.821], [-3.108, 2.991, 19.743], [-7.251, 0.251, 19.766], [-11.385, 0.261, 19.765], [-3.108, 0.238, 19.738]]}}, {"contact_face": "(100)", "contact_strains_percent": [4.0, 2.1], "area_angstrom2": 50.1, "formula": "Al54N54Ni40Sb14", "electron_barrier_eV": 2.67, "hole_barrier_eV": 2.93, "interface_energy_J_per_m2": 2.06, "rough_electron_barrier_at_the_opposite_face_eV": 3.4, "k_mesh": [6, 4, 1], "largest_force_eV_per_angstrom": 0.02, "relaxation_settled": true, "thickest_mixed_layer_angstrom": 0.0, "contact_atoms": 54, "contact_atoms_over_3.6_angstrom_from_the_semiconductors": 40, "structure_from_the_learned_potential": {"lattice_angstrom": [[0.0, 5.38, 0.0], [-9.318, 0.0, 0.0], [-4.198, 1.115, 37.299]], "species": ["Ni", "Sb", "Ni", "Ni", "Ni", "Sb", "Ni", "Ni", "Sb", "Sb", "Ni", "Ni", "Ni", "Ni", "N", "N", "N", "N", "N", "N", "Al", "Al", "Al", "Al", "Al", "Al", "N", "N", "N", "N", "N", "N", "Al", "Al", "Al", "Al", "Al", "Al", "N", "N", "N", "N", "N", "N", "Al", "Al", "Al", "Al", "Al", "Al", "N", "N", "N", "N", "N", "N", "Al", "Al", "Al", "Al", "Al", "Al", "N", "N", "N", "N", "N", "N", "Al", "Al", "Al", "Al", "Al", "Al", "N", "N", "N", "N", "N", "N", "Al", "Al", "Al", "Al", "Al", "Al", "N", "N", "N", "N", "N", "N", "Al", "Al", "Al", "Al", "Al", "Al", "N", "N", "N", "N", "N", "N", "Al", "Al", "Al", "Al", "Al", "Al", "N", "N", "N", "N", "N", "N", "Al", "Al", "Al", "Al", "Al", "Al", "Ni", "Ni", "Ni", "Ni", "Ni", "Sb", "Ni", "Sb", "Ni", "Ni", "Ni", "Ni", "Ni", "Ni", "Sb", "Sb", "Ni", "Ni", "Ni", "Ni", "Ni", "Ni", "Sb", "Sb", "Sb", "Sb", "Ni", "Ni", "Ni", "Ni", "Ni", "Ni", "Ni", "Ni", "Ni", "Ni", "Ni", "Ni", "Sb", "Sb"], "cartesian_positions_angstrom": [[-8.951, 4.5, -14.364], [-6.628, 0.51, -14.245], [-1.942, 3.189, -14.322], [-4.34, 4.552, -14.265], [-4.223, 1.65, -14.263], [-1.836, 0.451, -14.147], [-8.968, 1.756, -14.139], [-6.438, 3.108, -14.039], [-4.074, 3.032, -12.284], [-8.253, 3.212, -12.275], [-6.047, 4.783, -12.114], [-3.269, 0.078, -12.122], [-0.115, 0.066, -12.118], [-1.484, 2.325, -12.114], [-6.206, 5.357, -10.27], [-7.789, 2.713, -10.241], [-4.63, 2.701, -10.233], [-3.117, 5.375, -10.206], [-1.554, 2.662, -10.21], [-9.316, -0.002, -10.207], [-6.211, 1.769, -9.749], [-1.557, 4.47, -9.706], [-0.023, 1.771, -9.651], [-4.662, 4.515, -9.631], [-7.758, 4.526, -9.635], [-3.076, 1.762, -9.632], [-6.212, 1.795, -7.825], [-1.554, 4.477, -7.775], [-9.311, 1.791, -7.756], [-4.663, 4.481, -7.748], [-7.761, 4.486, -7.753], [-3.109, 1.789, -7.745], [-7.758, 2.688, -7.179], [-4.666, 2.685, -7.175], [-0.008, 5.374, -7.171], [-1.551, 2.692, -7.17], [-6.212, 0.009, -7.172], [-3.1, 5.371, -7.166], [-6.212, 5.385, -5.276], [-7.76, 2.688, -5.279], [-3.106, 5.376, -5.269], [-4.665, 2.686, -5.277], [-0.001, -0.003, -5.272], [-1.552, 2.688, -5.27], [-7.764, 4.482, -4.683], [0.001, 1.792, -4.683], [-4.66, 4.482, -4.682], [-6.213, 1.793, -4.675], [-1.553, 4.481, -4.678], [-3.107, 1.792, -4.683], [-7.765, 4.483, -2.781], [0.0, 1.793, -2.781], [-4.659, 4.483, -2.781], [-6.212, 1.793, -2.781], [-1.553, 4.483, -2.781], [-3.106, 1.793, -2.781], [-6.212, 5.38, -2.193], [-7.765, 2.69, -2.193], [-3.106, 5.38, -2.193], [-4.659, 2.69, -2.193], [0.0, 0.0, -2.193], [-1.553, 2.69, -2.193], [-6.212, 5.38, -0.294], [-7.765, 2.69, -0.294], [-3.106, 5.38, -0.294], [-4.659, 2.69, -0.294], [0.0, 0.0, -0.294], [-1.553, 2.69, -0.294], [-7.765, 4.483, 0.294], [0.0, 1.793, 0.294], [-4.659, 4.483, 0.294], [-6.212, 1.793, 0.294], [-1.553, 4.483, 0.294], [-3.106, 1.793, 0.294], [-7.765, 4.483, 2.193], [0.0, 1.793, 2.193], [-4.659, 4.483, 2.193], [-6.212, 1.793, 2.193], [-1.553, 4.483, 2.193], [-3.106, 1.793, 2.193], [-6.212, 5.38, 2.781], [-7.765, 2.69, 2.781], [-3.106, 5.38, 2.781], [-4.659, 2.69, 2.781], [0.0, 0.0, 2.781], [-1.553, 2.69, 2.781], [-6.213, 5.378, 4.694], [-7.765, 2.692, 4.688], [-3.106, 5.382, 4.688], [-4.656, 2.69, 4.683], [0.001, -0.002, 4.693], [-1.557, 2.69, 4.682], [-7.765, 4.482, 5.274], [-0.005, 1.798, 5.256], [-4.655, 4.48, 5.263], [-6.208, 1.798, 5.256], [-1.557, 4.48, 5.262], [-3.107, 1.795, 5.271], [-0.008, 1.801, 7.16], [-6.204, 1.8, 7.161], [-1.558, 4.478, 7.173], [-4.652, 4.478, 7.174], [-3.106, 1.798, 7.188], [-7.765, 4.48, 7.212], [-6.19, 0.018, 7.716], [-0.022, 0.019, 7.716], [-3.105, 0.002, 7.744], [-7.765, 2.657, 7.744], [-1.551, 2.691, 7.768], [-4.661, 2.691, 7.77], [-6.202, 0.017, 9.639], [-0.013, 0.02, 9.641], [-3.103, 5.378, 9.661], [-7.766, 2.655, 9.667], [-1.548, 2.699, 9.701], [-4.666, 2.698, 9.706], [-7.767, 4.48, 9.998], [-4.676, 4.502, 10.241], [-1.537, 4.499, 10.246], [-3.105, 1.786, 10.308], [-0.004, 1.781, 10.385], [-6.215, 1.777, 10.39], [-5.31, 0.293, 12.58], [-0.819, 0.281, 12.582], [-0.723, 2.84, 12.633], [-5.412, 2.839, 12.624], [-7.748, 1.549, 12.651], [-7.782, 4.253, 12.74], [-3.116, 1.605, 12.759], [-3.122, 4.248, 12.774], [-6.094, 4.285, 14.749], [-1.43, 4.244, 14.776], [-8.506, 0.23, 14.783], [-8.472, 2.887, 14.79], [-3.815, 0.243, 14.825], [-3.848, 2.907, 14.827], [-6.099, 1.562, 14.755], [-1.428, 1.562, 14.788], [-3.118, 1.573, 16.876], [-7.782, 1.56, 16.849], [-5.408, 2.932, 16.843], [-0.729, 2.927, 16.858], [-5.398, 0.205, 16.854], [-0.737, 0.202, 16.86], [-3.107, 4.257, 16.867], [-7.77, 4.255, 16.844], [-6.106, 1.57, 18.909], [-1.44, 1.57, 18.931], [-3.84, 0.225, 18.93], [-8.494, 0.23, 18.914], [-3.851, 2.904, 18.917], [-8.49, 2.897, 18.916], [-6.113, 4.247, 18.926], [-1.445, 4.26, 18.929], [-3.122, 1.585, 20.953], [-7.761, 1.556, 20.963], [-5.396, 2.907, 21.011], [-0.717, 2.948, 21.009], [-5.411, 0.22, 20.96], [-0.755, 0.211, 21.012], [-3.094, 4.219, 21.002], [-7.79, 4.258, 20.988]]}, "structure_relaxed_in_r2scan": {"lattice_angstrom": [[0.0, 5.38, 0.0], [-9.318, 0.0, 0.0], [-4.191, 1.115, 37.247]], "species": ["Ni", "Sb", "Ni", "Ni", "Ni", "Sb", "Ni", "Ni", "Sb", "Sb", "Ni", "Ni", "Ni", "Ni", "N", "N", "N", "N", "N", "N", "Al", "Al", "Al", "Al", "Al", "Al", "N", "N", "N", "N", "N", "N", "Al", "Al", "Al", "Al", "Al", "Al", "N", "N", "N", "N", "N", "N", "Al", "Al", "Al", "Al", "Al", "Al", "N", "N", "N", "N", "N", "N", "Al", "Al", "Al", "Al", "Al", "Al", "N", "N", "N", "N", "N", "N", "Al", "Al", "Al", "Al", "Al", "Al", "N", "N", "N", "N", "N", "N", "Al", "Al", "Al", "Al", "Al", "Al", "N", "N", "N", "N", "N", "N", "Al", "Al", "Al", "Al", "Al", "Al", "N", "N", "N", "N", "N", "N", "Al", "Al", "Al", "Al", "Al", "Al", "N", "N", "N", "N", "N", "N", "Al", "Al", "Al", "Al", "Al", "Al", "Ni", "Ni", "Ni", "Ni", "Ni", "Sb", "Ni", "Sb", "Ni", "Ni", "Ni", "Ni", "Ni", "Ni", "Sb", "Sb", "Ni", "Ni", "Ni", "Ni", "Ni", "Ni", "Sb", "Sb", "Sb", "Sb", "Ni", "Ni", "Ni", "Ni", "Ni", "Ni", "Ni", "Ni", "Ni", "Ni", "Ni", "Ni", "Sb", "Sb"], "cartesian_positions_angstrom": [[-8.942, 4.491, -14.366], [-6.636, 0.502, -14.241], [-1.947, 3.194, -14.316], [-4.366, 4.536, -14.242], [-4.231, 1.632, -14.208], [-1.841, 0.438, -14.104], [-8.958, 1.741, -14.08], [-6.432, 3.083, -14.012], [-4.034, 3.048, -12.259], [-8.248, 3.238, -12.248], [-6.032, 4.804, -12.108], [-3.32, 0.115, -12.113], [-0.147, 0.048, -12.103], [-1.497, 2.325, -12.118], [-6.208, 5.359, -10.25], [-7.79, 2.715, -10.224], [-4.621, 2.708, -10.22], [-3.118, 5.382, -10.188], [-1.549, 2.669, -10.194], [-9.32, -0.0, -10.181], [-6.206, 1.775, -9.754], [-1.559, 4.473, -9.697], [-0.024, 1.774, -9.646], [-4.661, 4.52, -9.626], [-7.761, 4.53, -9.627], [-3.07, 1.768, -9.627], [-6.211, 1.797, -7.816], [-1.556, 4.479, -7.759], [-9.31, 1.794, -7.743], [-4.664, 4.482, -7.736], [-7.761, 4.486, -7.739], [-3.109, 1.792, -7.733], [-7.757, 2.689, -7.177], [-4.666, 2.687, -7.173], [-0.008, 5.376, -7.172], [-1.55, 2.694, -7.169], [-6.212, 0.012, -7.173], [-3.101, 5.373, -7.165], [-6.212, 5.388, -5.27], [-7.758, 2.689, -5.272], [-3.105, 5.377, -5.263], [-4.664, 2.688, -5.27], [-0.002, -0.001, -5.267], [-1.552, 2.69, -5.265], [-7.765, 4.484, -4.687], [0.002, 1.793, -4.686], [-4.66, 4.484, -4.686], [-6.212, 1.795, -4.677], [-1.552, 4.482, -4.681], [-3.106, 1.793, -4.685], [-7.765, 4.483, -2.781], [0.0, 1.793, -2.781], [-4.659, 4.483, -2.781], [-6.212, 1.793, -2.781], [-1.553, 4.483, -2.781], [-3.106, 1.793, -2.781], [-6.212, 5.38, -2.193], [-7.765, 2.69, -2.193], [-3.106, 5.38, -2.193], [-4.659, 2.69, -2.193], [0.0, 0.0, -2.193], [-1.553, 2.69, -2.193], [-6.212, 5.38, -0.294], [-7.765, 2.69, -0.294], [-3.106, 5.38, -0.294], [-4.659, 2.69, -0.294], [0.0, 0.0, -0.294], [-1.553, 2.69, -0.294], [-7.765, 4.483, 0.294], [0.0, 1.793, 0.294], [-4.659, 4.483, 0.294], [-6.212, 1.793, 0.294], [-1.553, 4.483, 0.294], [-3.106, 1.793, 0.294], [-7.765, 4.483, 2.193], [0.0, 1.793, 2.193], [-4.659, 4.483, 2.193], [-6.212, 1.793, 2.193], [-1.553, 4.483, 2.193], [-3.106, 1.793, 2.193], [-6.212, 5.38, 2.781], [-7.765, 2.69, 2.781], [-3.106, 5.38, 2.781], [-4.659, 2.69, 2.781], [0.0, 0.0, 2.781], [-1.553, 2.69, 2.781], [-6.213, 5.379, 4.688], [-7.765, 2.692, 4.682], [-3.106, 5.383, 4.685], [-4.657, 2.691, 4.68], [-0.0, -0.001, 4.688], [-1.556, 2.691, 4.68], [-7.765, 4.482, 5.275], [-0.004, 1.798, 5.262], [-4.656, 4.481, 5.269], [-6.209, 1.798, 5.262], [-1.557, 4.481, 5.269], [-3.107, 1.796, 5.276], [-0.007, 1.801, 7.157], [-6.207, 1.801, 7.157], [-1.559, 4.481, 7.172], [-4.655, 4.48, 7.172], [-3.107, 1.798, 7.182], [-7.766, 4.48, 7.194], [-6.197, 0.017, 7.731], [-0.017, 0.018, 7.73], [-3.107, 0.004, 7.76], [-7.765, 2.662, 7.76], [-1.552, 2.69, 7.78], [-4.663, 2.689, 7.782], [-6.21, 0.018, 9.63], [-0.006, 0.022, 9.633], [-3.106, 5.379, 9.662], [-7.766, 2.661, 9.662], [-1.55, 2.695, 9.693], [-4.665, 2.694, 9.694], [-7.767, 4.481, 10.045], [-4.68, 4.5, 10.243], [-1.534, 4.499, 10.241], [-3.107, 1.786, 10.335], [-0.002, 1.784, 10.394], [-6.212, 1.779, 10.402], [-5.31, 0.244, 12.59], [-0.805, 0.214, 12.601], [-0.687, 2.86, 12.648], [-5.432, 2.863, 12.643], [-7.735, 1.516, 12.659], [-7.76, 4.234, 12.751], [-3.153, 1.625, 12.772], [-3.098, 4.25, 12.781], [-6.087, 4.286, 14.754], [-1.416, 4.224, 14.781], [-8.515, 0.211, 14.774], [-8.474, 2.879, 14.796], [-3.824, 0.234, 14.823], [-3.863, 2.925, 14.832], [-6.114, 1.555, 14.74], [-1.458, 1.552, 14.75], [-3.132, 1.57, 16.862], [-7.792, 1.546, 16.841], [-5.421, 2.926, 16.831], [-0.72, 2.902, 16.838], [-5.392, 0.202, 16.846], [-0.726, 0.209, 16.838], [-3.079, 4.254, 16.857], [-7.755, 4.251, 16.837], [-6.109, 1.569, 18.9], [-1.455, 1.56, 18.915], [-3.829, 0.22, 18.911], [-8.49, 0.224, 18.906], [-3.857, 2.914, 18.893], [-8.478, 2.879, 18.896], [-6.104, 4.241, 18.923], [-1.424, 4.241, 18.903], [-3.133, 1.599, 20.931], [-7.745, 1.541, 20.967], [-5.38, 2.896, 21.014], [-0.689, 2.934, 20.985], [-5.396, 0.224, 20.931], [-0.757, 0.193, 20.985], [-3.067, 4.205, 20.971], [-7.783, 4.246, 20.969]]}}], "notes_on_the_results": {"notes": ["the search could add or remove atoms at the chemical potentials given, as if from a reservoir, and the interface energy includes what that gained; had the two crystals been their only source, with pure elements left over, the same cells would give 1.98 J/m², or less if those elements reacted in turn"]}, "run_times": ["structure search with the learned potential PET-MAD, 4 runs (109 to 211 atoms): 529 to 1,376 s each on 16 vCPUs (AMD EPYC, Intel Xeon).", "r²SCAN relaxation in our DFT code, 4 runs (109 to 211 atoms): 161 to 655 s each on 16 vCPUs (AMD EPYC).", "r²SCAN single point in our DFT code (182 atoms): 1,216 s on 16 vCPUs (AMD EPYC).", "r²SCAN single point in our DFT code, 3 runs (109 to 211 atoms): 77 to 282 s each on 16 vCPUs (AMD EPYC)."]}